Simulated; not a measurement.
{"fragment": "SiH3SiH", "formula": "Si2H4", "face": "ZrSi₂(021)", "about": "Part of a network of reactions for the thermal atomic layer deposition of ZrSi2 on itself. The slab was cut from the crystal at rev-vdW-DF2's lattice (a = 3.698, b = 14.789, c = 3.674 Å), and is 8.9 Å thick, with its lowest 56% of atoms held and Si outermost. In rev-vdW-DF2 it had the lowest surface energy, by only 2.8%, of 36 endings of 9 low-index faces that aren't polar, each in its smallest cell, at chemical potentials midway between those of the film's equilibria with its two neighbouring solids. In rev-vdW-DF2's tests of this slab with Cl, CO and an adatom, a finer k-mesh than the energies' moved an energy of adsorption by up to 0.02 eV (1.3%), a wider cell (where the site was the same) by 0.03 eV (2.3%), and more held layers by 0.10 eV (7.1%), where the percentages are of those energies' mean size. By rev-vdW-DF2's static energies this ending would take up more Si even at the film's Si-poor limit, so a lone fragment here binds to a face that would probably be partly covered.", "method": "Plane-wave PAW DFT. rev-vdW-DF2 made the structures and vibrations, from starts that learned potentials proposed, and r²SCAN+rVV10, optB88-vdW and RPBE are single points on those structures. optB88-vdW is close kin to rev-vdW-DF2, so their agreement shows little, and RPBE has no dispersion, so it binds large fragments too weakly. A star marks what is adsorbed. Each fragment is alone in its cell on a clean face, where a film that grows is crowded and rough. Energies are electronic, with no zero-point energy unless they say so. The slab is Zr18Si36, with its lowest 30 atoms held, in a cell of 0.92 nm² by 25 Å, with a dipole correction. Its k-mesh is 2×2 shifted for structures and 3×3 for energies, which are extrapolated from a Gaussian smearing of 0.2 eV. Each energy had a search for lower electronic states. rev-vdW-DF2's also tested for a magnet, and the other methods have spin only where it found one. Free molecules and solids were relaxed in rev-vdW-DF2 too, in cells and meshes of their own, and each method has one cutoff for them and the slab. Atoms count as bonded within 1.22 times the sum of their covalent radii plus 0.1 Å, and hollows of different stacking aren't told apart. Wavenumbers are with the slab held still, so by the reduced mass the stretch of a bond to one of its atoms is too low, by up to about half where that atom is much the lighter.", "search": "The learned potential PET-MAD relaxed 40 starts, which were made by docking it at random sites. It then tried 16 changes to the lowest. Another learned potential relaxed 96 more starts. DFT relaxed 7 of the proposed structures.", "known_errors": ["Against 9 binding energies of H, O and small molecules on Ru, Rh and Ir, derived from measurements, the mean absolute error was 0.33 eV (29% of the mean size) in rev-vdW-DF2, 0.49 (43%) in r²SCAN+rVV10, 0.33 (29%) in optB88-vdW and 0.29 (25%) in RPBE. In rev-vdW-DF2, all of them were too strong. RPBE's error is mostly that of NH₃ and two alkanes, which it binds too weakly or not at all. In rev-vdW-DF2, 7 differences between them of over 0.2 eV (0.61 on average) were 25% off, and 100% had the right sign. So rev-vdW-DF2 missed our pass mark (0.2 eV and 25%, with differences under 50% off and 85% right in sign). Trends between faces are barely tested. No measured case had a halogen, a precursor or a large ligand, or was on Mo or a compound.", "A random 75 early fragments were searched again, about three times as hard and from another seed. In rev-vdW-DF2 that found a state over 0.1 eV lower (3% of a mean formation energy) in 6 of them, by at most 0.8 eV. The larger ones among them had had about 50 to 65 starts on PET-MAD, where later ones have 112."], "first_starts_that_became_something_else_on_PET-MAD": {"SiH2SiH* + H*": 2, "SiH3Si* + H*": 1}, "formation_energy_eV": {"reaction": "2 SiH4(g) → SiH3SiH* + 2 H2(g)", "rev-vdW-DF2": -1.23, "r²SCAN+rVV10": -1.24, "optB88-vdW": -1.05, "RPBE": -0.36, "range": "0.88 eV, 91% of their mean size (0.19 eV without RPBE)", "signs": "agree"}, "in_rev-vdW-DF2": {"bonded": "Si to 2 Si and 2 Zr; H to 1 Zr (×2); Si to 1 Si and 1 Zr", "bonds_to_the_slab_Å": {"Si1–Si(s)": [2.38, 2.48], "Si1–Zr(s)": [3.03, 3.16], "H2–Zr(s)": [2.12], "Si3–Si(s)": [2.38], "Si3–Zr(s)": [2.93], "H4–Zr(s)": [2.13]}, "own_bonds_Å": {"Si1–H2": 1.61, "Si3–H4": 1.56, "Si3–H5": 1.49, "Si3–H6": 1.49}, "bader_charge_e": -0.3, "bader_charges_e": {"Si1": 0.42, "H2": -0.6, "Si3": 1.8, "H4": -0.67, "H5": -0.63, "H6": -0.63}, "work_function_eV": {"clean": 4.95, "with_it": 4.67}, "d_band_centre_of_the_bonded_atoms_when_clean_eV": 1.29, "largest_move_of_a_slab_atom_Å": 0.2, "wavenumbers_cm-1": "102 130 172 219 264 285 350 444 549 579 798 835 919 1106 1470 1730 2153 2181", "poses_and_their_eV_above_it_on_the_structures_mesh": [["Si to 2 Si and 2 Zr; H to 1 Zr (×2); Si to 1 Si and 1 Zr", 0.0], ["Si to 2 Si and 2 Zr; H to 1 Zr", 0.14], ["Si to 2 Si and 1 Zr; Si to 1 Si and 2 Zr; H to 1 Zr (×2)", 0.22], ["Si to 2 Si and 1 Zr; Si to 1 Zr; H to 1 Zr", 0.34]], "structure_Å": "Si1 0.00 0.00 1.17; H2 0.80 1.36 0.81; Si3 -2.50 1.58 1.45; H4 -3.74 2.47 1.10; H5 -3.09 0.47 2.24; H6 -1.65 2.51 2.25; Zr(s) -0.86 -1.76 -1.31; Zr(s) 1.22 1.34 -1.27; Si(s) -1.51 0.87 -0.59; Si(s) 1.68 -1.28 0.06; Zr(s) -3.79 2.46 -1.03"}, "doubts": ["Some of these results are doubtful; see the notes after them."], "notes_on_the_results": {"doubts": ["It is 0.14 eV higher in rev-vdW-DF2 in the lowest pose found with no bond past the usual limit.", "In DFT 1 of its 7 starts didn't stay whole, and the lowest of those became SiH3* + SiH*, so this minimum may be a high and short-lived one, whose energy is no guide to how strongly the face binds it."]}, "run_times": ["a search for a fragment's poses with the learned potential PET-MAD (60 atoms): 131 s on 16 vCPUs (AMD EPYC).", "relaxations with a learned potential, and not DFT (60 atoms): 16 s on one shared H100.", "rev-vdW-DF2 relaxation of a slab, 8 runs (54 to 60 atoms): 18 to 213 s each on 16 vCPUs (AMD EPYC, Intel Xeon).", "rev-vdW-DF2 single point on a slab, with a search for lower electronic states, 3 runs (54 to 60 atoms): 11 to 135 s each on 16 vCPUs (AMD EPYC).", "r²SCAN+rVV10 single point on a slab, with a search for lower electronic states, 2 runs (54 to 60 atoms): 46 to 105 s each on 16 vCPUs (AMD EPYC, Intel Xeon).", "optB88-vdW single point on a slab, with a search for lower electronic states, 2 runs (54 to 60 atoms): 50 to 52 s each on 16 vCPUs (Intel Xeon).", "RPBE single point on a slab, with a search for lower electronic states, 2 runs (54 to 60 atoms): 16 to 20 s each on 16 vCPUs (AMD EPYC).", "rev-vdW-DF2 force constants of an adsorbate by finite differences in the DFT code (60 atoms): 188 s on 16 vCPUs (AMD EPYC)."]}